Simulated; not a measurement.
{"formula": "CdSb2Se4", "space_group": "C2/m", "property": "effective masses", "method": {"name": "r²SCAN+rVV10 without spin–orbit coupling or phonons, as the bare bands' conductivity masses, averaged over each edge's carriers at 300 K", "program": "The DFT code and BoltzTraP2 26.3.1", "known_error": "In our tests against HSE06 with spin–orbit coupling, r²SCAN's mean masses were 8% off for the electrons of 12 semiconductors and 13% off for the holes of nine, which were mostly too light."}, "notes": ["The layers lie in the ab plane.", "A carrier's mass is the harmonic mean over directions.", "The distance to the next band is the least at one k-point, among the states within 0.1 eV of the edge.", "Spin–orbit coupling on its heavy atoms can change the masses markedly.", "Coordinates of k are in the reciprocal axes of the conventional cell.", "The remaining notes are on the crystal's structure and ground state.", "Without spin–orbit coupling, a narrow gap in r²SCAN+rVV10 of a compound of Sb, Te, Hg or Tl can be too wide as well as too narrow."], "values": {"electron_mass_mₑ": 0.22, "electron_masses_by_direction_mₑ": {"along b": 0.15, "at 9° from [101]": 0.27, "at 24° from [10−1]": 0.31}, "electron_mass_within_layers_mₑ": 0.2, "electron_density_of_states_mass_mₑ": 0.36, "effective_density_of_conduction_states_at_300_K_per_cm3": 5.5e+18, "conduction_bottom_at": "near k = (0.32, 0, −0.39)", "distance_to_the_next_conduction_band_eV": 0.71, "hole_mass_mₑ": 0.6, "hole_masses_by_direction_mₑ": {"along b": 0.46, "at 17° from c": 0.55, "at 17° from the normal to the bc plane": 1.1}, "hole_mass_within_layers_mₑ": 0.6, "hole_density_of_states_mass_mₑ": 1.0, "effective_density_of_valence_states_at_300_K_per_cm3": 2.5e+19, "valence_top_at": "near k = (0.01, 0.14, 0.5)", "distance_to_the_next_valence_band_eV": 0.27}, "structure": {"cell": {"a": 13.503, "b": 4.023, "c": 7.439, "beta": 100.31}, "sites": [["Cd", "2a", 0, 0, 0], ["Sb", "4i", 0.2663, 0, 0.7567], ["Se", "4i", 0.1203, 0, 0.3531], ["Se", "4i", 0.374, 0, 0.093]], "relaxed_in": "r²SCAN+rVV10", "starting_structure": "a calculated one from the Alexandria database"}, "ground_state": {"method": "r²SCAN+rVV10", "program": "dft", "energy_above_hull_meV_per_atom": 25, "magnetic_order": "none"}, "run_times": {"this_property": ["r²SCAN+rVV10 single point with band energies, 5 runs (7 atoms, 120 k-points): from 5 s (bands at 80 k-points) to 16 s (bands at 320 k-points) on 16 vCPUs, summing to 43 s.", "r²SCAN+rVV10 single point with band energies (7 atoms, 120 k-points, bands at 2 k-points): 7 s on 4 vCPUs (Intel Xeon).", "BoltzTraP2, band interpolation and Boltzmann transport (7 atoms, 4 bands, 564 irreducible k-points): 6 s on 4 vCPUs (AMD EPYC).", "Together these used 12 vCPU-minutes."]}}